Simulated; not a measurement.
{"formula": "Ca2Sn", "space_group": "Pnma", "property": "point defect", "of": {"defect": "interstitial H"}, "method": {"name": "r²SCAN supercell at one k-point, searched from several starting structures in PBEsol, corrected for its size, and set against HSE06's band edges", "program": "VASP 6.6.1, with our DFT code for the band edges and the permittivity, and pydefect 0.10.1 for the correction", "known_error": "Hydrogen's levels were 0.07 eV from measured ones on average in eight semiconductors; formation energies were 0.5 eV off for Schottky and Frenkel pairs, nearly all in halides, and a like calculation of neutral oxygen vacancies was 0.8 eV off."}, "notes": ["H₂ is taken as no richer than at 1000 K and 1 bar, and all else is at 0 K.", "Only its likeliest places were calculated, so a lower one may have been missed. Only the nearest neighbours are listed, so longer bonds may be left out."], "caution": "Some of these results are doubtful; see the notes after them.", "structure": {"cell": {"a": 7.926, "b": 5.067, "c": 9.532}, "sites": [["Ca", "4c", 0.0216, 0.25, 0.1839], ["Ca", "4c", 0.1574, 0.25, 0.5715], ["Sn", "4c", 0.2508, 0.25, 0.8921]], "relaxed_in": "r²SCAN", "starting_structure": "a calculated one from the Materials Project"}, "values": {"host_band_gap_eV": 0.39, "stable_charges": [0, -1], "transition_levels": [{"charges": "0/-1", "above_valence_band_eV": 0.01, "below_conduction_band_eV": 0.38, "kind": "shallow acceptor"}], "formation_energy_with_fermi_level_at_valence_band_top_eV": {"+1": 1.24, "0": 0.77, "-1": 0.78}, "formation_energy_with_fermi_level_in_mid_gap_eV": 0.58, "growth_for_these_energies": {"favours_the_defect": "most", "chemical_potentials_from_elements_at_0_K_eV": {"H": -0.74}, "in_equilibrium_with": ["solid Ca₅Sn₃H from the Materials Project", "solid Ca₃SnH₂ from the Materials Project"]}}, "ground_state": {"method": "r²SCAN", "program": "our DFT code", "energy_above_hull_meV_per_atom": 0, "magnetic_order": "none"}, "notes_on_the_results": {"notes": ["Charges from +1 to −1 were calculated, in a supercell of 48 atoms whose images lie 12.4 Å apart. There, at one mean-value k-point, away from Γ, VASP relaxed twelve defect structures with PBEsol, and then, with r²SCAN, the best at each charge that the defect held. A relaxation stops, often at its first step in the second functional, once it is predicted to gain under 4 meV more in the first or 8 meV in the second, and that gain is counted. One that runs out of steps may have up to 50 meV left. The size correction (after Kumagai and Oba) uses a static permittivity of 22 to 26 by axis, from our DFT code's perturbation theory with r²SCAN. That functional gives this crystal a direct gap of only 0.31 eV, so the permittivity is a rough one, from a coarse k-mesh that avoids the points of high symmetry.", "Aligned by the mean electrostatic potential, HSE06's valence-band top lies 0.03 eV below r²SCAN's, and its conduction-band bottom 0.04 eV above r²SCAN's, whose gap is 0.32 eV with the supercell's settings. These values leave out spin–orbit coupling, which hardly changes the ground state's gap. Unless it is said below, a deep level stays put while those edges move, so its depth changes by that edge's shift.", "The level (0/−1) is shallow: no deeper state of its hole was found by a search that began in PBEsol, and a hydrogen-like model with a calculated band mass of 0.36 free-electron masses binds it by under 0.01 eV. No positive state was found to be stable in the gap (though the crossing (+1/−1) lies only 0.23 eV inside the valence band).", "At a charge of −1, it has 4 Ca at 2.13 to 2.39 Å.", "At a charge of +1 it or the atoms near it can rearrange, but the best such structure that was found misses being stable by 0.47 eV where it comes nearest: it has 1 Sn at 1.91 Å.", "From H₂ gas at 1000 K and 1 bar, whatever else that would form, H⁺ costs 1.21 eV with the Fermi level at the valence-band top.", "The remaining notes are on the crystal's structure and ground state.", "In r²SCAN, a gap as narrow as this crystal's is often half the real one, or less."]}, "run_times": {"this_property": ["Our DFT code, r²SCAN single point (12 atoms, 45 k-points): 11 s on 4 vCPUs (AMD EPYC).", "Our DFT code, HSE06 single point with band energies (12 atoms, 54 k-points, bands at 3 k-points): 4.5 min on 16 vCPUs (AMD EPYC).", "Our DFT code, r²SCAN single point with band energies (12 atoms, 54 k-points, bands at 4 k-points): 12 s on 4 vCPUs (AMD EPYC).", "Our DFT code, r²SCAN DFPT permittivity and Born charges with their ground state (12 atoms, 45 k-points): 3.5 min on 16 vCPUs (AMD EPYC).", "Our DFT code, r²SCAN DFPT Γ-point phonons with their ground state (12 atoms, 45 k-points): 17 min on 16 vCPUs (AMD EPYC).", "pydefect, finite-size charge corrections, 12 runs: 2 s each on 4 vCPUs (AMD EPYC), summing to 24 s.", "Its runs, timed or not, include those on the perfect crystal, and any on an element, but not those behind its hull of competing phases."]}}